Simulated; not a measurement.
{"formula": "C7H6FNO4", "space_group": "C2/c", "property": "relaxed structure and formation energy", "method": {"name": "r²SCAN+rVV10", "program": "dft", "known_error": "On molecular and organic crystals with hydrogen in our tests, none with a Hubbard U, it put 14 formation energies 0.1 eV per atom below their measured enthalpies, and made volumes 5% too small, on average. Its competing phases and elements may have used any of our builds. Put on one zero, their energies agreed within 0.13 meV per atom in nine of ten, but about one magnetic run in fifty ended in another state."}, "notes": ["The hull is built from a list of measured and predicted phases of these elements, in the same method. Most of those were relaxed by a learned potential and then loosely by DFT, which in a few left the potential's cell as it was.", "The formation energy leaves out zero-point energy, which matters with so much hydrogen, and in our tests those of compounds rich in N–H bonds lay 0.06 to 0.19 eV per atom below their measured enthalpies.", "The cohesive energy is relative to free atoms, and not to free molecules.", "An organic compound can lie far above the hull and still keep, since its bonds change only over high barriers.", "The groups are judged by their atoms' distances, and leave out bonds to metals.", "A label such as C1 counts that element's sites, in the structure's order.", "The formation energy is relative to graphite, H₂ molecules, O₂ molecules, N₂ molecules and F₂ molecules.", "Our list of phases has no other structure of this formula, so none was compared.", "In a crystal of molecules, the gap in r²SCAN+rVV10 was typically 35 to 45% narrower than by G₀W₀ in our tests."], "structure": {"cell": {"a": 11.403, "b": 11.429, "c": 5.861, "beta": 107.17}, "sites": [["C", "4e", 0, 0.085, 0.25], ["C", "8f", 0.1006, 0.2667, 0.2355], ["C", "8f", 0.1033, 0.1456, 0.2366], ["C", "8f", 0.2154, 0.0799, 0.2308], ["H", "4e", 0, -0.0099, 0.25], ["H", "4e", 0, 0.4158, 0.25], ["H", "8f", 0.1147, 0.3986, 0.7604], ["H", "8f", 0.1765, 0.3213, 0.2253], ["O", "8f", 0.1915, 0.3513, 0.7619], ["O", "8f", 0.2163, 0.0266, 0.7229], ["N", "4e", 0, 0.3227, 0.25], ["F", "4e", 0, 0.547, 0.25]], "relaxed_in": "r²SCAN+rVV10", "before_relaxation": {"source": "a measured one from the Crystallography Open Database", "space_group": "C2/c", "cell": {"a": 11.396, "b": 11.45, "c": 6.16, "beta": 104.2}, "sites": [["C", "4e", 0, 0.0862, 0.25], ["C", "8f", 0.1014, 0.2666, 0.2394], ["C", "8f", 0.1038, 0.1462, 0.2395], ["C", "8f", 0.2162, 0.0806, 0.2326], ["H", "4e", 0, 0.005, 0.25], ["H", "4e", 0, 0.3997, 0.25], ["H", "8f", 0.1255, 0.3903, 0.753], ["H", "8f", 0.1701, 0.3087, 0.232], ["O", "8f", 0.1904, 0.3514, 0.7543], ["O", "8f", 0.2159, 0.0245, 0.7173], ["N", "4e", 0, 0.3228, 0.25], ["F", "4e", 0, 0.5466, 0.25]]}}, "values": {"formation_energy_eV_per_atom": -0.645, "energy_above_hull_meV_per_atom": 161, "cohesive_energy_eV_per_atom": 5.12, "band_gap_eV": 3.54, "gap_is_direct": false, "least_direct_gap_eV": 3.63, "density_g_per_cm3": 1.7, "volume_Å3_per_atom": 9.6, "magnetic_order": "none", "covalent_groups_of_non_metals_per_formula_unit": {"C7H6NO4": 1}, "dimensions_of_bonding": 0, "is_polar": false, "nearest_neighbours_Å": {"H–O": 1.03, "H–N": 1.06, "C–H": 1.08, "C–O": 1.22, "C–C": 1.38, "H–F": 1.43}, "neighbours": {"C1": "1 H at 1.08 Å and 2 C at 1.39 Å (C–C–C 120°)", "C2": "1 H at 1.08 Å, 1 N at 1.34 Å and 1 C at 1.38 Å (N–C–C 120°)", "C3": "3 C (1 at 1.38, 1 at 1.39 and 1 at 1.49 Å)", "C4": "2 O at 1.22 and 1.31 Å (126° apart) and 1 C at 1.49 Å", "H1 and H4": "1 C at 1.08 Å", "H2": "1 N at 1.06 Å, facing 1 F at 1.50 Å (N–H···F 180°)", "H3": "1 O at 1.03 Å, facing 1 F at 1.43 Å (O–H···F 174°)", "O1": "1 H at 1.03 Å and 1 C at 1.31 Å", "O2": "1 C at 1.22 Å", "N": "1 H at 1.06 Å and 2 C at 1.34 Å (C–N–C 123°)", "F": "2 H at 1.43 Å (129° apart)"}, "lowest_mixture_of_other_formulas": [{"formula": "NH4HCO3", "space_group": "Pccn", "share_of_atoms": 0.351, "formation_energy_eV_per_atom": -0.965, "structure_is_from": "the Materials Project"}, {"formula": "C", "share_of_atoms": 0.289}, {"formula": "NH4HF2", "space_group": "Pmna", "share_of_atoms": 0.14, "formation_energy_eV_per_atom": -1.183, "structure_is_from": "the Materials Project"}, {"formula": "CO2", "space_group": "Pa-3", "share_of_atoms": 0.132, "formation_energy_eV_per_atom": -1.384, "structure_is_from": "the Materials Project"}, {"formula": "(H3O)F", "space_group": "Pnma", "share_of_atoms": 0.088, "formation_energy_eV_per_atom": -1.363, "structure_is_from": "the Materials Project"}], "energy_above_that_mixture_meV_per_atom": 161}, "measured": ["Measured at an unlisted temperature: a = 11.396 Å, b = 11.450 Å, c = 6.160 Å and β = 104.20° (Ng and Tong, Acta Crystallographica E, 2011; COD 2230861). The relaxed volume is 6.3% smaller. In the measured cell, the relaxed fractional coordinates put every atom but H within 0.05 Å of its measured place, and every H within 0.19 Å. A measured place of H is often rough, above all where it was found with X-rays, which hardly see H and put it too near the atom that it is bonded to.", "Measured: volume 10.25 Å³/atom (293 K, diffraction)."], "notes_on_the_results": {"notes": ["DFT reaches this structure both by itself and after a learned potential has taken the relaxation's first steps. No distortion of lower symmetry was looked for, except any that an order of spins or orbitals brings, so the crystal may be unstable against one.", "Its volume ends 6% smaller than in the measured structure from which it began. The calculation leaves out thermal and zero-point expansion.", "The strongest bonds, judged by their lengths, form separate C₇H₆O₄N groups and single F atoms, and the shortest contact between those is H–F at 1.43 Å. Between atoms other than H it is O–F at 2.46 Å.", "No moments survive from a start with parallel spins.", "The band gap is indirect, from the zone-boundary point k = (0, 1, 0) to a point near k = (0.44, 0, −0.27). The least direct gap lies at a point near k = (0.49, 0, −0.24). Here k is in the reciprocal axes of the conventional cell."]}, "run_times": {"relaxation_and_ground_state": ["The learned potential PET-MAD, first guess at the structure, which DFT may not use (38 atoms): 26 s on 4 vCPUs (AMD EPYC).", "r²SCAN+rVV10 single point, 2 runs (38 atoms, 24 k-points, spin-polarised): 8 to 10 s each on 16 vCPUs.", "r²SCAN+rVV10 relaxation, 5 runs (38 atoms): from 8 s (30 k-points, 2 steps) to 22 s (24 k-points, 14 steps) on 16 vCPUs (AMD EPYC), summing to 78 s.", "r²SCAN+rVV10 single point with band energies, 2 runs (38 atoms, 30 k-points): 7 s (bands at 16 k-points) and 27 s (bands at 65 k-points) on 16 vCPUs.", "Together these used 36 vCPU-minutes."]}}